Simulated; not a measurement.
{"formula": "Ca2AlRuO6", "space_group": "C2/m", "property": "magnetic ground state among collinear orders", "method": {"name": "r²SCAN", "program": "dft", "known_error": "On insulators without a U in our tests, it told rightly whether a magnet has a net moment or is an antiferromagnet in 124 of 135, missed measured ordered moments by 0.4 μB on average, and gave an order to 9 of 22 that really have none. Its competing phases and elements may have used one too. Put on one zero, their energies agreed within 0.13 meV per atom in nine of ten, but about one magnetic run in fifty ended in another state."}, "notes": ["The moments are spins alone, and a site's is that within a sphere whose radius is about 0.4 of its atom's shortest bond. That holds only a third to three quarters of a 4d or 5d ion's spin.", "A label such as O1 counts that element's sites, in the structure's order."], "caution": "Some of these results are doubtful; see the notes after them.", "values": {"magnetic_order": "antiferromagnetic", "kind_of_order_is_decided_in_this_method": true, "net_moment_μB_per_formula_unit": 0.0, "site_moments_μB": {"Ru": [1.51, -1.51], "O1": [0.12, -0.12], "O2": [0.11, -0.11]}, "list_of_orders": [{"order": "the ground state's order (spins opposed in 3/5 of the Ru–Ru pairs at 5.33 Å, all at 5.37 Å and all at 7.50 Å)", "energy_meV_per_magnetic_atom": -58}, {"order": "spins opposed in 3/5 of the Ru–Ru pairs at 5.33 Å, all at 5.37 Å and none at 7.50 Å", "energy_meV_per_magnetic_atom": -56}, {"order": "spins opposed in 3/5 of the Ru–Ru pairs at 5.33 Å, none at 5.37 Å and all at 7.50 Å", "energy_meV_per_magnetic_atom": -44}, {"order": "spins opposed in 4/5 of the Ru–Ru pairs at 5.33 Å, none at 5.37 Å and none at 7.50 Å", "energy_meV_per_magnetic_atom": -42}, {"order": "parallel spins", "energy_meV_per_magnetic_atom": 0}]}, "structure": {"cell": {"a": 9.217, "b": 5.326, "c": 5.368, "beta": 125.58}, "sites": [["Ca", "4i", 0.2506, 0, 0.76], ["Al", "2a", 0, 0, 0], ["Ru", "2d", 0, 0.5, 0.5], ["O", "4i", 0.2467, 0, 0.3251], ["O", "8j", 0.0424, 0.2467, 0.7958]], "relaxed_in": "r²SCAN", "starting_structure": "a calculated one from the Alexandria database"}, "ground_state": {"method": "r²SCAN", "program": "dft", "energy_above_hull_meV_per_atom": 0}, "notes_on_the_results": {"notes": ["By their coarse meshes of k-points, the list's energies can be several meV off.", "Spins are opposed in 3/5 of the Ru–Ru pairs at 5.32 Å and in all at 5.37 Å. The spins form (011) layers 1.7 Å apart, two up and two down.", "This is the lowest state found from eight collinear starts. The list's distances and energies, per Ru, are from rougher runs with fewer k-points, on the structure relaxed from parallel spins. With the two compared states relaxed and with the full k-points, this state lies 59 meV per Ru below parallel spins. In rougher runs, whose k-points may differ, another magnetic order has nearly the lowest one's energy, and a gap in r²SCAN that is about 0.4 eV narrower. The list leaves out further states, from −37 up.", "Without a U, the gap in r²SCAN of a compound with moments on an open d shell can be several times too narrow.", "The ground state leaves out spin–orbit coupling, which is strong on Ru, and can change or remove the moments, and with them the order and any gap."]}}